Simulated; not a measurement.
{"film": "Mo3Si", "face": "Mo₃Si(110)", "precursor": "MoBr4", "co_reactants": ["Si3H8"], "about": "A calculated cycle of thermal atomic layer deposition (ALD), in growth on one face of the film itself, so it says nothing of nucleation on another material. Its values are calculated, and use a measurement only where they say so. The precursor and the process may never have been tried, and volatility wasn't calculated. * marks an adsorbed species, (g) a gas and (s) a solid. Formulas show which atoms are joined, and no multiple bonds.", "caveat": "In rev-vdW-DF2's tests of this slab with Cl, CO and an adatom, a finer k-mesh than the energies' moved an energy of adsorption by up to 0.008 eV (0.5%), a wider cell (where the site was the same) by 0.005 eV (0.3%), and more held layers by 0.05 eV (3.1%), where the percentages are of those energies' mean size.", "series": ["Thermal ALD on Mo₃Si(110) with Si3H8, in which the metal's precursor changes", "Thermal ALD on Mo₃Si(110) from MoBr4, in which the co-reactant changes", "Thermal ALD from MoBr4 and Si3H8, in which the film or its face changes"], "conditions": "MoBr4 at 10 Pa for 2 s, then Si3H8 at 100 Pa for 10 s, each followed by 5 s in vacuum.", "method": {"slab": "The slab was cut from the crystal at rev-vdW-DF2's lattice (a = 4.891 Å), and is 6.7 Å thick, with its lowest 44% of atoms held and Si outermost. In rev-vdW-DF2 it had the lowest surface energy of 15 endings of 5 low-index faces that aren't polar, each in its smallest cell, at chemical potentials midway between those of the film's equilibria with its two neighbouring solids.", "dft": "Plane-wave PAW DFT in our DFT code. Each adsorbed fragment and each step was calculated alone on a slab about 11 to 14 Å wide. Learned potentials proposed poses and paths, and rev-vdW-DF2 gave the structures and the adsorbates' harmonic vibrations. r²SCAN+rVV10, optB88-vdW and RPBE are single points on those. optB88-vdW is close kin to rev-vdW-DF2, so their agreement shows little. RPBE has no dispersion, and can leave a molecule unbound on those structures, which acts as a false barrier to its landing, so its kinetics means little for bulky precursors.", "network": "The steps were listed by rule: the loss of each ligand, the scissions of small fragments, chosen transfers of H and of ligands, and the ways to volatile products. A step outside that list may be faster. A metal complex or silane that any of our cycles doses is taken only in the pose in which it lands, even where a step makes it on the face. Some have a form that is lower by 0.2 to about 2 eV, so such a step can be far too slow.", "rates": "Harmonic transition-state theory, on the adsorbates' own modes less a saddle's lowest, with those under 50 cm⁻¹ raised to that, and ideal gases with their full entropy. There's no tunnelling, and equivalent paths count once. Diffusion and a molecule's landing in its adsorbed state are assumed to have no barrier. An atom joins or leaves a solid, with no barrier, as a bare adatom. On a flat face a lone one usually lies well above the solid, so the last ligand may leave more easily at a real step or island. A metal atom can also do so with one of the face's O, as at a kink, and in a further run with one halogen. Either can give etching, which may or may not be real. Where DFT's layers of a compound film's own elements, or of Al or Zn, gather into islands, atoms also pass straight between those and the solids, which can speed etching as well as growth, though a step's values are a lone adatom's. Other atoms first have to leave theirs.", "simulation": "Our own mean-field rate equations, with 15 sites a nm² and nothing fitted to measurements, ran from the clean face for up to 100 cycles. Residues can go on building up for thousands, so even a growth that isn't marked as still changing may later fall, or stop. By-products never return, one with a metal, Si or B but no C or H leaves no faster than its vapour pressure in that functional allows (where it isn't also a reactant, and the calculated solids and 100 Pa of O2 can make it up; RPBE's is often many powers of ten above the others', and can give false etching), and the face keeps its structure. In a cycle, residues stay on top and block the face, and a solid that their chemical potentials favour is only noted. The precursor was also run by itself, on the steps that all its cycles on this face share, and once more with its metal's carbides, nitrides, oxides and phosphides free to grow and one atomic layer of the film within reach. Any carbon of its own can also become graphite, with no barrier, in a third such run, and in no other. In those three its own O, and its N except on a nitride, are crowded as its other fragments are. No other solid has a surface of its own, so the model can miss the growth of an oxide that ends a real window. The cycles ended sooner only where they repeated exactly, or were very slow to integrate. Any others are marked as still changing if their deposit varied by over 5% plus 0.005 atoms a nm² in the last 30, unless they swing. A swing's mean can depend on the time steps. The metal and each calculated compound of the film's two elements can grow, with no barrier to nucleation or to mixing, though a bare metal atom reaches a compound only through its pure solid, and one atomic layer of the earlier film can react in each cycle, or in the whole of a reactant's run by itself. Many windows rest on that depth. Si or B that nothing takes up stays adsorbed, so its dose limits itself by assumption. Bare foreign adatoms that are under 1e-20 a site name no solid, unless the face also holds islands of them, or bare carbon chains.", "crowding": "A fragment's binding weakens as in DFT's layers of it, or of one with the same two or more atoms other than H, and steeply beyond the densest, which a small cell can make too sharp for a large ligand. Any other, and NH3, is raised by the layer's spreading pressure times its van der Waals footprint, and if it's volatile by at most its binding. Any attraction in DFT's layers is left out, unless single atoms gather into islands. A gas with a calculated vapour pressure counts as volatile above 1e-4 Pa, a sharp switch that can itself start or stop the growth. Only this cycle's own layers lend their curves, so another cycle on this face may crowd the same fragment differently. A molecule that may lie on top of the layer takes almost no room, so one that evaporates slowly can pile up past a layer. A metal complex's saddle is raised as its reactants are, and any other by the mean of its two sides. There are no hydrogen bonds between unlike species, so NH3 and H2O are hindered too much. In 5678 of our rev-vdW-DF2 calculations of a fragment or a saddle in a layer of another, made after this rule was chosen, the mean rise was 0.52 eV, and 0.80 eV by this rule, whose mean error was 0.50 eV (77% of the rises' mean size). 40% of those layers were of O, CO, Cl or F, and 75% on pure metals. A full layer can jam, since a step's products need their whole size in it, which can give a false lack of growth. Growth can be very sensitive to those sizes: making one residue 7% smaller cut one cycle's a hundredfold, and giving fragments that differ only in H their own sizes, in place of one, moved some onsets by over 200 K, in several functionals alike. The model also assumes that H crowds only H, that bare metal atoms crowd only each other, that a co-reactant's own O, N, halogen, Si, B, Al or Zn species crowd only each other (but for O beside a halide or oxide precursor), and that all the rest crowd each other. In DFT's layers those groups do crowd each other. The assumption stands in for a real layer's defects and for reactions on top of it, so the groups' amounts can add up to more than a real face holds. One further run has a single group."}, "checks_against_measurements": ["This model missed our pass mark against published processes (70% of each outcome right, and temperatures within 50 K, better than guessing their median and 75% in order). So did an earlier version, whose cases guided its changes. It ran at its own doses, on flat faces, and is fitted to no case, but wasn't built blind to any. Growth counted, self-limited or not, at any temperature that the paper tried, unless one foreign solid stayed favoured. The figures are rev-vdW-DF2's. Its new cases are too few for a pass. Of 6 processes that grew the metal, it grew it in 3, but all of those are just old cases with one more dose. In 6 that grew an oxide or a nitride, it grew no metal, but nothing else either. For 7 precursors, its temperatures of decomposition were a mean 219 K from the published ones (42% of the absolute temperature; +162 K with its sign), or 120 K (23%; +40 K) if their carbon can become graphite, against 85 K for guessing their median. Many of the published ones are only upper bounds, and one is disputed. On the old cases, which are no test of the changes, it grew the metal in 19 of the 24 that did (RPBE in 4, and rev-vdW-DF2 in 2 if every adsorbate crowds every other), and wrongly in 3 of the 11 that didn't. It was off by 78 K (16%; +58 K) in 18 lowest reported temperatures of growth, against 47 K for guessing, and by 267 K (50%; +255 K) in 8 of decomposition, or 126 K (24%; +37 K) with graphite, against 86 K. Temperatures outside 50 to 650 °C count as those ends, and without graphite 9 of the 15 precursors didn't decompose below 650 °C. Most of the processes that grew the metal burn the ligands of Ru, Rh or Ir, and none confirms the model's growth from a chloride, or of a silicide or an aluminide.", "Against the tabulated enthalpies of 26 whole reactions of 12 precursors (halides, carbonyls and RuO₄), for each molecule of precursor, the mean absolute error was 1.57 eV (47% of the mean size) in rev-vdW-DF2, 1.59 (47%) in r²SCAN+rVV10, 1.94 (57%) in optB88-vdW and 1.76 (52%) in RPBE. Every one was too far uphill in every method, so the methods' spread doesn't show this error. VASP repeated three of them in all but RPBE, and was a further 0.05 to 0.36 eV uphill (2% to 13% of the error). In rev-vdW-DF2, 93 differences between them of over 0.3 eV (5.1 on average) were 15% off, and 95% had the right sign. So rev-vdW-DF2 missed our pass mark (0.5 eV and 15%). For 3 that burn two precursors' ligands, the mean absolute error was 5.53 eV (8.9% of the mean size) in rev-vdW-DF2, 4.46 (7.1%) in r²SCAN+rVV10, 5.67 (9.1%) in optB88-vdW and 4.88 (7.8%) in RPBE. So rev-vdW-DF2 missed our pass mark (the same).", "Against 15 barriers of small molecules on Ru, Rh, Ir and NiAl, derived from measurements (three are those of functionals that match molecular beams, one of them RPBE), the mean absolute error was 0.41 eV (46% of the mean size) in rev-vdW-DF2, 0.50 (55%) in r²SCAN+rVV10, 0.35 (39%) in optB88-vdW and 0.16 (18%) in RPBE. On average rev-vdW-DF2 put the 7 from the gas 0.56 eV (77%) too low, the 5 splittings on the surface 0.29 eV (31%) too low and the 3 recombinations 0.28 eV (22%) too high. In rev-vdW-DF2, 29 differences between them of over 0.2 eV (0.87 on average) were 58% off, and 86% had the right sign. So rev-vdW-DF2 missed our pass mark (0.2 eV and 25%, with differences under 50% off and 85% right in sign). RPBE met it. Trends between faces are barely tested. No measured case had a halogen, a precursor or a large ligand, or was on Mo or a silicide.", "Against 9 binding energies of H, O and small molecules on Ru, Rh and Ir, derived from measurements, the mean absolute error was 0.33 eV (29% of the mean size) in rev-vdW-DF2, 0.49 (43%) in r²SCAN+rVV10, 0.33 (29%) in optB88-vdW and 0.29 (25%) in RPBE. In rev-vdW-DF2, all of them were too strong. RPBE's error is mostly that of NH₃ and two alkanes, which it binds too weakly or not at all. In rev-vdW-DF2, 7 differences between them of over 0.2 eV (0.61 on average) were 25% off, and 100% had the right sign. So rev-vdW-DF2 missed our pass mark (0.2 eV and 25%, with differences under 50% off and 85% right in sign). Trends between faces are barely tested. No measured case had a halogen, a precursor or a large ligand, or was on Mo or a compound."], "this_network": {"fragments": 31, "steps": {"with a saddle": 38, "with an estimated top": 3, "dropped, since a fragment of theirs falls apart by itself": 1, "left out for want of a value": 1}, "layers": 6, "left_out": ["SiBr* + H* → HBr* + Si*"]}, "how_steps_are_given": "Each functional's list is the reaction energy and the barrier (electronic, in eV), and log10 of the rate constant per second at 200, 300 and 400 °C. All are for the bare face, and count from reactants that lie apart, so crowding changes them. A rate is the constant times each reactant's coverage, and a landing's is for one site at its dose's pressure. The bonds and the prefactor are rev-vdW-DF2's, and the prefactor goes with the electronic barrier at 300 °C. The lists of fastest steps rank only scissions, chosen transfers and desorption, and not additions or most other reverse steps, which may be faster.", "cycle": {"simulation": "rev-vdW-DF2's at 225 °C", "outcome": "self-limited growth, off the film's composition; a dose converts or removes nearly all of the main solid within reach, so the amounts may depend on that assumed depth", "its last cycle's balance for each Mo atom, to two figures, without traces but with side reactions, which an endless supply of gas can make huge": "MoBr4(g) + 1.2 Si3H8(g) → MoSi2(s) + 0.35 SiBr4(g) + 0.11 SiH2Br2(g) + 1.2 SiBr2(g) + 4.7 H2(g)", "route": "One closed route along that cycle's net flows, for one unit of MoSi2. Others run beside it, so its net reaction needn't be the balance.", "net": {"reaction": "MoBr4(g) + 4/3 Si3H8(g) → MoSi2(s) + 2 SiBr2(g) + 16/3 H2(g)", "electronic energy, and free energy at 200, 300 and 400 °C with each gas at 1 bar, in eV": {"rev-vdW-DF2": [-1.64, -4.44, -4.96, -5.48], "r²SCAN+rVV10": [-0.75, -3.55, -4.07, -4.59], "optB88-vdW": [-1.01, -3.81, -4.32, -4.85], "RPBE": [-0.89, -3.69, -4.21, -4.73]}, "agreement": "The functionals agree on the sign at 300 °C, where they differ by up to 0.89 eV, or 20% of its mean size.", "by_other_methods": {"about": "Enthalpy at 298 K, partly from measurement. The gases and the solid's free atoms are in each method, in Gaussians, with rev-vdW-DF2's vibrations. The atoms condense by their elements' measured enthalpies of sublimation (CRC Handbook, 2000), and a compound forms from its elements in rev-vdW-DF2. It has no spin–orbit coupling, whose lowering of a heavy atom would put deposition further downhill. No rate or simulation uses it. Against the tabulated enthalpies of 12 reductions of gaseous halides and oxides by H₂, the mean absolute error was 0.46 eV (20% of the mean size) in ωB97M-V, 0.55 (23%) in ωB97M(2) and 0.35 (15%) in CCSD(T). So ωB97M-V missed our pass mark (0.5 eV and 15%). On the 26 reactions by which the slabs' methods were checked, the mean absolute error was 0.72 eV (21% of the mean size) in ωB97M-V, 0.85 (25%) in ωB97M(2) and 0.32 (9.4%) in CCSD(T). On the 3 that burn ligands, the mean absolute error was 1.68 eV (2.7% of the mean size) in ωB97M-V, 1.68 (2.7%) in ωB97M(2) and 0.32 (2.1%) in CCSD(T) (on the 1 that gave a value). No scored case had Rh or Ir.", "enthalpy_at_25_°C_eV": {"CCSD(T)": -2.52, "ωB97M-V": -2.64, "ωB97M(2)": -2.19}}}, "doses": [{"dose": "MoBr4", "sum": "MoBr4(g) + 13/5 Si* → 1/5 Mo5Si3(s) + 2 SiBr2(g)", "steps": [{"step": "MoBr4(g) → MoBr4*", "rev-vdW-DF2": [-3.6, 0.0, 3.6, 3.6, 3.5], "r²SCAN+rVV10": [-3.33, 0.0, 3.6, 3.6, 3.5], "optB88-vdW": [-3.52, 0.0, 3.6, 3.6, 3.5], "RPBE": [-1.73, 0.0, 3.6, 3.6, 3.5]}, {"step": "MoBr4* → MoBr3* + Br*, with no saddle by assumption", "note": "Many starts of MoBr4* fell apart as they relaxed on the learned potential PET-MAD, so the simulation lets it split and rejoin with no saddle, beside any path that has one. DFT didn't test that.", "reaction_energy_eV": {"rev-vdW-DF2": -0.58, "r²SCAN+rVV10": -0.58, "optB88-vdW": -0.52, "RPBE": -0.5}}, {"step": "MoBr3* → MoBr2* + Br*", "rev-vdW-DF2": [0.01, 0.18, 10.6, 10.9, 11.1], "r²SCAN+rVV10": [0.03, 0.22, 10.1, 10.5, 10.8], "optB88-vdW": [0.02, 0.16, 10.8, 11.1, 11.3], "RPBE": [-0.09, 0.12, 11.2, 11.4, 11.6], "bonds_at_the_saddle": "Mo–Br 4.12 Å", "log10_prefactor": 12.5}, {"step": "MoBr2* → MoBr* + Br*", "rev-vdW-DF2": [0.3, 0.4, 8.6, 9.3, 9.9], "r²SCAN+rVV10": [0.32, 0.45, 8.0, 8.9, 9.4], "optB88-vdW": [0.3, 0.37, 8.8, 9.5, 10.0], "RPBE": [0.06, 0.22, 10.4, 10.9, 11.2], "bonds_at_the_saddle": "Mo–Br 3.88 Å", "log10_prefactor": 12.8}, {"step": "MoBr* → Mo* + Br*", "rev-vdW-DF2": [0.85, 0.85, 3.4, 5.0, 6.1], "r²SCAN+rVV10": [0.94, 0.96, 2.2, 4.0, 5.3], "optB88-vdW": [0.87, 0.87, 3.2, 4.9, 6.0], "RPBE": [1.0, 1.03, 1.5, 3.4, 4.8], "bonds_at_the_saddle": "Mo–Br 4.01 Å", "log10_prefactor": 12.5}, {"step": "Mo* → Mo(s)", "reaction_energy_eV": {"rev-vdW-DF2": -1.19, "r²SCAN+rVV10": -1.27, "optB88-vdW": -1.19, "RPBE": -1.09}}, {"step": "1/2 Mo(s) + Si* → 1/2 MoSi2(s)", "times": "2", "reaction_energy_eV": {"rev-vdW-DF2": -0.33, "r²SCAN+rVV10": -0.4, "optB88-vdW": -0.3, "RPBE": -0.4}}, {"step": "5/7 MoSi2(s) → 1/7 Mo5Si3(s) + Si*", "times": "7/5", "reaction_energy_eV": {"rev-vdW-DF2": 0.2, "r²SCAN+rVV10": 0.25, "optB88-vdW": 0.17, "RPBE": 0.26}}, {"step": "Br* + Si* → SiBr*", "times": "2", "rev-vdW-DF2": [0.27, 0.46, 7.4, 8.3, 8.9], "r²SCAN+rVV10": [0.21, 0.51, 6.9, 7.9, 8.5], "optB88-vdW": [0.2, 0.42, 7.8, 8.6, 9.2], "RPBE": [-0.01, 0.41, 7.9, 8.7, 9.2], "bonds_at_the_saddle": "Si–Br 2.46 Å", "log10_prefactor": 12.3}, {"step": "SiBr* + Br* → SiBr2*", "times": "2", "rev-vdW-DF2": [0.09, 0.34, 9.1, 9.7, 10.2], "r²SCAN+rVV10": [0.12, 0.45, 7.9, 8.8, 9.4], "optB88-vdW": [0.05, 0.31, 9.5, 10.0, 10.4], "RPBE": [0.13, 0.42, 8.2, 9.0, 9.6], "bonds_at_the_saddle": "Br–Si 2.94 Å", "log10_prefactor": 12.7}, {"step": "SiBr2* → SiBr2(g)", "times": "2", "rev-vdW-DF2": [2.52, 2.52, -8.6, -4.1, -1.0], "r²SCAN+rVV10": [2.8, 2.8, -11.6, -6.6, -3.2], "optB88-vdW": [2.47, 2.47, -8.1, -3.7, -0.7], "RPBE": [1.73, 1.73, -0.3, 2.7, 4.8], "log10_prefactor": 18.0}]}, {"dose": "Si3H8", "sum": "1/5 Mo5Si3(s) + 4/3 Si3H8(g) → MoSi2(s) + 16/3 H2(g) + 13/5 Si*", "steps": [{"step": "Si3H8(g) → Si3H8*", "times": "4/3", "rev-vdW-DF2": [-2.16, 0.0, 4.9, 4.9, 4.8], "r²SCAN+rVV10": [-2.26, 0.0, 4.9, 4.9, 4.8], "optB88-vdW": [-1.95, 0.0, 4.9, 4.9, 4.8], "RPBE": [-0.95, 0.0, 4.9, 4.9, 4.8]}, {"step": "Si3H8* → SiH3SiH2SiH2* + H*", "times": "4/3", "rev-vdW-DF2": [-0.06, 0.17, 11.9, 12.2, 12.4], "r²SCAN+rVV10": [-0.14, 0.2, 11.6, 12.0, 12.2], "optB88-vdW": [0.04, 0.17, 12.0, 12.2, 12.4], "RPBE": [-0.05, 0.17, 11.9, 12.2, 12.4], "bonds_at_the_saddle": "Si–H 2.36 Å", "log10_prefactor": 13.7}, {"step": "SiH3SiH2SiH2* → SiH3SiH2* + SiH2*", "times": "4/3", "note": "In DFT further bonds parted beyond its top.", "rev-vdW-DF2": [-0.96, 0.3, 9.3, 9.8, 10.1], "r²SCAN+rVV10": [-1.04, 0.24, 10.1, 10.4, 10.6], "optB88-vdW": [-0.83, 0.47, 7.6, 8.3, 8.9], "RPBE": [-0.8, 0.47, 7.5, 8.3, 8.9], "bonds_at_the_saddle": "Si–Si 2.68 Å", "log10_prefactor": 12.5}, {"step": "SiH3SiH2* → SiH2* + SiH3*", "times": "4/3", "rev-vdW-DF2": [-0.24, 0.4, 8.7, 9.5, 10.0], "r²SCAN+rVV10": [-0.28, 0.42, 8.6, 9.4, 9.9], "optB88-vdW": [-0.19, 0.39, 8.8, 9.6, 10.1], "RPBE": [-0.2, 0.42, 8.6, 9.4, 9.9], "bonds_at_the_saddle": "Si–Si 3.31 Å", "log10_prefactor": 13.0}, {"step": "SiH3* → SiH2* + H*", "times": "4/3", "rev-vdW-DF2": [0.09, 0.1, 11.9, 12.1, 12.3], "r²SCAN+rVV10": [0.13, 0.13, 11.4, 11.7, 12.0], "optB88-vdW": [0.1, 0.1, 11.8, 12.0, 12.2], "RPBE": [0.14, 0.14, 11.3, 11.6, 11.9], "bonds_at_the_saddle": "Si–H 2.32 Å", "log10_prefactor": 13.0}, {"step": "SiH2* → SiH* + H*", "times": "4", "rev-vdW-DF2": [0.23, 0.23, 10.7, 11.2, 11.5], "r²SCAN+rVV10": [0.19, 0.19, 11.1, 11.5, 11.8], "optB88-vdW": [0.29, 0.29, 10.1, 10.6, 11.1], "RPBE": [0.28, 0.28, 10.1, 10.7, 11.1], "bonds_at_the_saddle": "Si–H 2.43 Å", "log10_prefactor": 13.2}, {"step": "SiH* → Si* + H*", "times": "4", "rev-vdW-DF2": [0.02, 0.29, 10.3, 10.8, 11.1], "r²SCAN+rVV10": [0.04, 0.39, 9.2, 9.9, 10.3], "optB88-vdW": [0.14, 0.35, 9.6, 10.2, 10.6], "RPBE": [0.16, 0.37, 9.5, 10.1, 10.5], "bonds_at_the_saddle": "Si–H 1.86 Å", "log10_prefactor": 13.3}, {"step": "1/7 Mo5Si3(s) + Si* → 5/7 MoSi2(s)", "times": "7/5", "reaction_energy_eV": {"rev-vdW-DF2": -0.2, "r²SCAN+rVV10": -0.25, "optB88-vdW": -0.17, "RPBE": -0.26}}, {"step": "2 H* → H2*", "times": "16/3", "rev-vdW-DF2": [-0.2, 0.04, 13.0, 13.1, 13.1], "r²SCAN+rVV10": [-0.16, 0.1, 13.0, 13.1, 13.1], "optB88-vdW": [-0.27, 0.0, 13.0, 13.1, 13.1], "RPBE": [-0.3, 0.0, 13.0, 13.1, 13.1], "bonds_at_the_saddle": "H–H 1.39 Å", "log10_prefactor": 13.4}, {"step": "H2* → H2(g)", "times": "16/3", "rev-vdW-DF2": [0.38, 0.38, 11.6, 12.2, 12.5], "r²SCAN+rVV10": [0.45, 0.45, 10.9, 11.5, 12.0], "optB88-vdW": [0.32, 0.32, 12.2, 12.6, 12.9], "RPBE": [0.16, 0.16, 13.0, 13.1, 13.1], "log10_prefactor": 15.5}]}]}, "competing_reactions": {"fastest_steps_of_each_reactant_and_ligand": {"MoBr4*": [{"step": "MoBr4* → MoBr3* + Br*, with no saddle by assumption", "values": "as above"}, {"step": "MoBr4* → MoBr3* + Br*", "rev-vdW-DF2": [-0.58, 0.17, 11.0, 11.3, 11.6], "r²SCAN+rVV10": [-0.58, 0.17, 11.0, 11.3, 11.5], "optB88-vdW": [-0.52, 0.23, 10.4, 10.8, 11.1], "RPBE": [-0.5, 0.31, 9.5, 10.0, 10.4], "bonds_at_the_saddle": "Mo–Br 2.91 Å", "log10_prefactor": 12.8}, {"step": "MoBr4* + Si* → MoBr3* + SiBr*", "rev-vdW-DF2": [-0.31, 0.48, 7.5, 8.5, 9.1], "r²SCAN+rVV10": [-0.37, 0.53, 7.1, 8.1, 8.8], "optB88-vdW": [-0.32, 0.45, 7.9, 8.8, 9.4], "RPBE": [-0.51, 0.42, 8.2, 9.0, 9.6], "bonds_at_the_saddle": "Mo–Br 3.81 Å, Br–Si 2.80 Å", "log10_prefactor": 12.7}, {"step": "MoBr4* → MoBr4(g)", "rev-vdW-DF2": [3.6, 3.6, -18.9, -12.4, -7.8], "r²SCAN+rVV10": [3.33, 3.33, -16.0, -10.0, -5.8], "optB88-vdW": [3.52, 3.52, -18.0, -11.7, -7.2], "RPBE": [1.73, 1.73, 1.1, 4.1, 6.2], "log10_prefactor": 19.3}], "Si3H8*": [{"step": "Si3H8* → SiH3SiH2SiH2* + H*", "values": "as above"}, {"step": "Si3H8* → SiH3SiHSiH3* + H*", "rev-vdW-DF2": [-0.19, 0.43, 9.0, 9.8, 10.3], "r²SCAN+rVV10": [-0.28, 0.39, 9.5, 10.2, 10.7], "optB88-vdW": [-0.1, 0.49, 8.4, 9.2, 9.9], "RPBE": [-0.27, 0.53, 7.9, 8.9, 9.6], "bonds_at_the_saddle": "Si–H 2.11 Å", "log10_prefactor": 13.6}, {"step": "Si3H8* → SiH3SiH2* + SiH3*", "rev-vdW-DF2": [-1.11, 0.46, 7.8, 8.8, 9.4], "r²SCAN+rVV10": [-1.31, 0.47, 7.7, 8.6, 9.3], "optB88-vdW": [-0.89, 0.43, 8.1, 9.0, 9.6], "RPBE": [-1.0, 0.39, 8.6, 9.3, 9.9], "bonds_at_the_saddle": "Si–Si 3.30 Å", "log10_prefactor": 12.8}, {"step": "Si3H8* → Si3H8(g)", "rev-vdW-DF2": [2.16, 2.16, -3.7, 0.3, 3.1], "r²SCAN+rVV10": [2.26, 2.26, -4.7, -0.5, 2.3], "optB88-vdW": [1.95, 1.95, -1.4, 2.2, 4.7], "RPBE": [0.95, 0.95, 9.2, 11.0, 12.1], "log10_prefactor": 19.3}]}, "the_precursor_alone": {"about": "One dose and purge of the precursor on the clean face at 400 °C, in rev-vdW-DF2's simulation.", "gases_given_off_less_taken_up_per_nm2": {"MoBr4(g)": -6.1, "SiBr4(g)": 3.8, "Br2(g)": 1.0, "MoBr3(g)": 0.0093, "Br(g)": 0.0078}, "left_on_each_nm2": {"Br*": 3.0, "MoBr3*": 1.3, "MoBr2*": 0.17}, "doubt": "For its gases to leave at 400 °C, the model's crowding has to weaken their binding: Br2's by at least 1.2 eV. On a real face they may stay, or react in another way.", "one_of_its_routes": "MoBr4(g) → MoBr3* + Br*", "steps": [{"step": "MoBr4(g) → MoBr4*", "values": "as above"}, {"step": "MoBr4* → MoBr3* + Br*, with no saddle by assumption", "values": "as above"}]}, "by_thermodynamics": {"about": "Each reactant's most favourable overall reaction by itself or with the film, whatever its rate, among the calculated solids and this network's gases, by rev-vdW-DF2's free energy at 300 °C.", "MoBr4": {"reaction": "1/5 Mo3Si(s) + MoBr4(g) → 8/5 MoBr2(s) + 1/5 SiBr4(g)", "electronic energy, and free energy at 200, 300 and 400 °C with each gas at 1 bar, in eV": {"rev-vdW-DF2": [-2.24, -1.24, -1.04, -0.85], "r²SCAN+rVV10": [-2.16, -1.15, -0.96, -0.76], "optB88-vdW": [-2.36, -1.35, -1.16, -0.96], "RPBE": [-0.94, 0.06, 0.26, 0.45]}, "agreement": "The functionals disagree on the sign at 300 °C, where they differ by up to 1.42 eV, or 166% of its mean size."}, "Si3H8": {"reaction": "15/4 Mo3Si(s) + Si3H8(g) → 9/4 Mo5Si3(s) + 4 H2(g)", "electronic energy, and free energy at 200, 300 and 400 °C with each gas at 1 bar, in eV": {"rev-vdW-DF2": [-2.97, -4.46, -4.73, -5.01], "r²SCAN+rVV10": [-3.02, -4.5, -4.78, -5.05], "optB88-vdW": [-2.47, -3.95, -4.23, -4.51], "RPBE": [-2.47, -3.95, -4.23, -4.51]}, "agreement": "The functionals agree on the sign at 300 °C, where they differ by up to 0.55 eV, or 12% of its mean size."}}, "decomposition_in_the_gas": {"method": "Single points in Gaussian bases in our DFT code, on PBE0-D3(BJ) structures, for the single steps that a search with the learned potential OrbMol-v2 found likeliest. Saddles have transition-state theory's rates, and bonds that break without one a ceiling, from rejoining at every collision. The rates are for 10 Pa of the vapour in 100 Pa of N2, and are forward ones alone, so less is lost where the products rejoin. Surfaces, chains and routes of several steps aren't counted, and can be far faster. Against 5 measured rates of silanes' and aluminium alkyls' eliminations at high pressure, the rates were off by a mean factor of 18.1 in ωB97M-V, 19.8 in PBE0-D3(BJ) and 86.0 in r²SCAN-D4. As free-energy barriers, in ωB97M-V, 8 differences between them of over 0.2 eV (0.68 on average) were 29% off, and 100% had the right sign. So ωB97M-V missed our pass mark (tenfold, with differences under 50% off and 85% right in sign). No transition metal's rate was checked, nor the slowing at low pressure. These rates aren't in the simulation.", "MoBr4": {"fastest_at_400_°C": "MoBr4 → MoBr3 + Br", "log10 of a ceiling on the calculated channels' forward rate per second at 200, 300 and 400 °C": {"ωB97M-V": [-12.1, -7.7, -4.7], "PBE0-D3(BJ)": [-14.4, -9.6, -6.3], "r²SCAN-D4": [-16.7, -11.4, -7.8], "ωB97M(2)": [-14.8, -9.8, -6.5], "CCSD(T)": [-13.7, -9.0, -5.8]}}, "Si3H8": {"fastest_at_400_°C": "Si3H8 → SiH3SiH + SiH4", "log10 of a ceiling on the calculated channels' forward rate per second at 200, 300 and 400 °C": {"ωB97M-V": [-6.4, -2.3, 0.6], "PBE0-D3(BJ)": [-8.8, -4.2, -1.2], "r²SCAN-D4": [-8.9, -4.2, -1.1], "ωB97M(2)": [-6.9, -2.7, 0.2], "CCSD(T)": [-7.0, -2.7, 0.2]}}}}, "simulated_growth": {"about": "Simulated every 25 °C. Growth is the metal's atoms a nm² in the last cycle, and counts from 0.15. It's unlimited, as in chemical vapour deposition, if it's over 30 or if a dose of the precursor by itself still deposits over a quarter as much after 200 to 1,900 s of it, on the shared steps, which lack any traps or routes that this cycle's add. That deposit may then still be changing, by tenfold or more. What one reactant deposits otherwise is named at about that share, and etching is a net loss of the metal. Such rates assume an endless supply of gas. Self-limited growth needn't be saturated, since the cycle may clear the residues that stop a reactant by itself. A window is where growth is self-limited, the metal's share of the deposit is within 9 at.% of the film's, the precursor doesn't go on depositing with its residues, and no foreign solid is named. One is named only if it's favoured at the end of every dose (in unlimited growth, of the precursor's), among the elements and the incomplete set of compounds, nearly all binary, that were calculated. The face also has to hold over one atom a nm² of each of its foreign elements, even if only in whole ligands, so a solid may be favoured within a window too. Of several, the one that gains most for each of its atoms is named, though another may be more stable. All four functionals put every checked deposition from a halide, a carbonyl or RuO4 too far uphill, by about half of its enthalpy's mean size, so a lack of growth, or etching, may be false even where they agree.", "doubt": "Any metal from the precursor by itself grows at this compound face's rates, though it would soon cover the face, so such growth may be false. MoBr3 leaves as fast as its vapour pressure in the model allows at 400 °C in r²SCAN+rVV10. That rate is an upper bound, and the pressure can be several powers of ten off, so any etching, onset or end of growth there is unsure. In rev-vdW-DF2 at 225 to 400 °C a dose converts or removes nearly all of the main solid in the one layer within reach, so with a deeper reach it might go on.", "rev-vdW-DF2": {"outcomes": {"50 to 200 °C": "self-limited growth, off the film's composition", "225 to 475 °C": "self-limited growth, off the film's composition; a dose converts or removes nearly all of the main solid within reach, so the amounts may depend on that assumed depth", "500 to 650 °C": "unlimited growth, off the film's composition; a dose converts or removes nearly all of the main solid within reach, so the amounts may depend on that assumed depth"}, "°C": [100, 150, 200, 250, 300, 350, 400], "Mo in a cycle": [5.2, 5.5, 8.3, 15, 20, 21, 21], "Si in a cycle": [10, 11, 16, 29, 39, 42, 42], "Mo from the precursor alone": [0.0095, 0, 0.0078, 0, 0.013, 0.091, 0.5]}, "r²SCAN+rVV10": {"outcomes": {"50 to 75 °C": "no growth of Mo3Si", "100 to 275 °C": "self-limited growth, off the film's composition", "300 to 650 °C": "self-limited growth, off the film's composition; a dose converts or removes nearly all of the main solid within reach, so the amounts may depend on that assumed depth"}, "°C": [100, 150, 200, 250, 300, 350, 400], "Mo in a cycle": [0.54, 3.1, 4.8, 7.3, 15, 21, 25], "Si in a cycle": [1.1, 6.2, 9.6, 15, 31, 43, 50], "Mo from the precursor alone": [0, 0, 0, 0.0055, 0, 0, -0.011], "at_75_°C_where_the_cycles_give_no_growth": {"left_on_each_nm2": {"Si*": 13, "MoBr3*": 1.6, "MoBr2*": 1.4, "SiBr*": 1.1}, "most_limiting_step": "SiBr2* → SiBr2(g), in the dose and purge of MoBr4. Its barrier on the bare face is 2.80 eV. Made ten times faster both ways, it raises the growth a few cycles later from 0.11 to 0.32, the most of 17 tried that pile up no residue. Over the last 20 of 200 more cycles the mean growth is 0.33 with that haste, and 0.11 without."}}, "optB88-vdW": {"outcomes": {"50 to 175 °C": "self-limited growth, off the film's composition", "200 to 550 °C": "self-limited growth, off the film's composition; a dose converts or removes nearly all of the main solid within reach, so the amounts may depend on that assumed depth", "575 to 650 °C": "unlimited growth, off the film's composition; a dose converts or removes nearly all of the main solid within reach, so the amounts may depend on that assumed depth"}, "°C": [100, 150, 200, 250, 300, 350, 400], "Mo in a cycle": [4.0, 5.6, 10, 13, 18, 19, 19], "Si in a cycle": [8.0, 11, 20, 26, 37, 38, 38], "Mo from the precursor alone": [0.013, 0.0063, 0.0054, 0, 0, 0.011, 0.073]}, "RPBE": {"outcomes": {"50 °C": "no growth of Mo3Si", "75 to 150 °C": "self-limited growth, off the film's composition", "175 to 475 °C": "self-limited growth, off the film's composition; a dose converts or removes nearly all of the main solid within reach, so the amounts may depend on that assumed depth", "500 to 650 °C": "etching; a dose converts or removes nearly all of the main solid within reach, so the amounts may depend on that assumed depth"}, "°C": [100, 150, 200, 250, 300, 350, 400], "Mo in a cycle": [2.0, 5.4, 7.0, 8.1, 8.1, 7.6, 7.0], "Si in a cycle": [4.0, 11, 14, 16, 16, 15, 14], "Mo from the precursor alone": [0.028, 0, 0, 0, -0.038, "etches all within reach", "etches all within reach"], "at_50_°C_where_the_cycles_give_no_growth": {"left_on_each_nm2": {"SiBr*": 5.9, "MoBr*": 5.2, "Si*": 0.89}, "most_limiting_step": "MoBr* → Mo* + Br*, in the dose and purge of Si3H8. Its barrier on the bare face is 1.03 eV. Made ten times faster both ways, it raises the growth a few cycles later from 0.031 to 0.26, the most of 15 tried that pile up no residue. Over the last 20 of 200 more cycles the mean growth is 0.26 with that haste, and 0.031 without. It makes a bare adatom, which real growth may not need."}}, "rev-vdW-DF2, if every adsorbate crowds every other": {"50 to 75 °C": "no growth of Mo3Si", "100 to 225 °C": "self-limited growth, off the film's composition", "250 to 475 °C": "self-limited growth, off the film's composition; a dose converts or removes nearly all of the main solid within reach, so the amounts may depend on that assumed depth", "500 to 625 °C": "unlimited growth, off the film's composition; a dose converts or removes nearly all of the main solid within reach, so the amounts may depend on that assumed depth", "650 °C": "unlimited growth, off the film's composition"}, "rev-vdW-DF2, if a metal atom can join or leave the film with one halogen, as at a kink": {"50 to 75 °C": "self-limited growth, off the film's composition", "100 to 475 °C": "self-limited growth, off the film's composition; a dose converts or removes nearly all of the main solid within reach, so the amounts may depend on that assumed depth", "500 to 650 °C": "unlimited growth, off the film's composition; a dose converts or removes nearly all of the main solid within reach, so the amounts may depend on that assumed depth"}}, "one_simulated_cycle": {"about": "Cycle 8 of rev-vdW-DF2's simulation at 225 °C, on each nm². Only the largest amounts are given.", "doses": [{"dose": "MoBr4", "gases_given_off_less_taken_up": {"MoBr4(g)": -12, "SiBr2(g)": 10, "SiBr4(g)": 4.3}, "left_after_its_purge": {"SiBr3*": 3.1, "MoBr3*": 2.0, "Br*": 1.7}, "change_in_solids": {"MoSi2(s)": -5.0, "Mo5Si3(s)": 2.4, "Mo3Si(s)": 1.1}}, {"dose": "Si3H8", "gases_given_off_less_taken_up": {"H2(g)": 58, "Si3H8(g)": -15, "SiBr2(g)": 4.0, "SiH2Br2(g)": 1.3, "SiH3Br(g)": 0.43, "SiBr4(g)": 0.0077, "HBr(g)": 0.0053}, "left_after_its_purge": {"Si*": 16, "Br*": 5.9}, "change_in_solids": {"MoSi2(s)": 17, "Mo5Si3(s)": -2.4, "Mo3Si(s)": -1.1}}]}, "simulated_window_up_to_400_°C": {"rev-vdW-DF2": "none", "r²SCAN+rVV10": "none", "optB88-vdW": "none", "RPBE": "none", "agreement": "No functional has one.", "rev-vdW-DF2, if every adsorbate crowds every other": "none", "rev-vdW-DF2, if the steps whose tops weren't found have no barrier": "none", "rev-vdW-DF2, if a metal atom can join or leave the film with one halogen, as at a kink": "none", "self-limited growth, without the window's other conditions": {"rev-vdW-DF2": "50 to 400 °C", "r²SCAN+rVV10": "100 to 400 °C", "optB88-vdW": "50 to 400 °C", "RPBE": "75 to 400 °C"}}}